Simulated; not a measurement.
{"formula": "Ag2SbAsS4", "space_group": "Imma", "property": "band gap", "method": {"name": "HSE06, without phonons or spin–orbit coupling, but for the values that name the coupling", "program": "dft", "known_error": "In our tests on 80 compounds of Cu or Ag, HSE06 missed the measured gap by 0.35 eV on average, and was usually too narrow."}, "notes": ["HSE06's band edges were sought on its k-mesh, at points where the ground state's bands lie at or near their edges, and where its own levels pointed to a narrower gap. So a place that symmetry doesn't fix is usually taken from those bands, and is only rough.", "The change that spin–orbit coupling makes to the gap is from HSE06 made self-consistent with it.", "Coordinates of k are in the reciprocal axes of the conventional cell.", "The remaining notes are on the crystal's structure and ground state.", "r²SCAN puts Cu's and Ag's filled d levels too high, so such a compound's gap is typically 0.6 to 1.1 eV too narrow, and can close."], "values": {"band_gap_eV": 0.32, "gap_type": "indirect", "valence_top_at": "zone-boundary point k = (0, 0, 1)", "conduction_bottom_at": "near k = (0.42, 0, 0.42)", "least_direct_gap_eV": 1.3, "least_direct_gap_at": "near k = (0, 0.67, 0)", "band_gap_with_spin_orbit_eV": 0.3, "least_direct_gap_with_spin_orbit_eV": 1.28}, "structure": {"cell": {"a": 7.609, "b": 7.797, "c": 10.854}, "sites": [["Ag", "4a", 0, 0, 0], ["Ag", "4c", 0.25, 0.25, 0.25], ["Sb", "4b", 0, 0, 0.5], ["As", "4d", 0.25, 0.25, 0.75], ["S", "8h", 0, 0.0155, 0.7517], ["S", "8i", 0.2476, 0.25, 0.9935]], "relaxed_in": "r²SCAN", "starting_structure": "a calculated one from the Alexandria database"}, "ground_state": {"method": "r²SCAN", "program": "dft", "energy_above_hull_meV_per_atom": 104, "band_gap_eV": 0.0, "band_gap_with_spin_orbit_eV": 0.0, "magnetic_order": "none"}, "run_times": {"this_property": ["HSE06 single point with band energies, 2 runs (16 atoms): 18 s (16 k-points, bands at 4 k-points) and 37 s (48 k-points, bands at 9 k-points) on 16 vCPUs (AMD EPYC).", "HSE06 single point (16 atoms, 48 k-points): 19 s on 16 vCPUs (AMD EPYC).", "HSE06+SOC single point with band energies (16 atoms, 16 k-points, bands at 4 k-points): 1.7 min on 32 vCPUs (AMD EPYC).", "Together these used 74 vCPU-minutes."]}}